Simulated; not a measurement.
{"formula": "Hf5O2N5", "space_group": "Cm", "property": "optical response and colour of a metal", "method": {"name": "r²SCAN", "program": "dft", "known_error": "In our tests on 21 metals, its reflectance near 633 nm missed the measured one by 4 percentage points in the median, but by 19 to 28 in copper, TiN and AuAl₂, and in an earlier test by 38 in VN."}, "notes": ["The spectrum is that of independent particles, without local fields or spin–orbit coupling. The free electrons' damping isn't calculated, but taken as 0.1 eV. The transitions between bands are smeared by 0.1 eV, and their lifetimes, which would smooth peaks and dips, are left out.", "A reflectance is a flat surface's at normal incidence, and the colour is that of its mirror reflection in daylight. They and ε are means over polarisations. The film is free-standing and has that mean ε, and the sunlight is AM1.5G. The sphere is far smaller than the wavelength, and a value for a range is a mean over photon energy. The dip is the lowest clear local minimum from 390 to 750 nm, and its place is only rough.", "The lowest plasmon is taken as the first energy at which ε₁ rises through zero with an ε₂ under 2, or under 5 if that zero is sharp. The strongest peak of energy loss can lie far higher."], "caution": "The crystal's structure or ground state is in some doubt; see the notes after the results.", "values": {"unscreened_plasma_energy_of_free_electrons_eV": 2.87, "least_unscreened_plasma_energy_over_polarisations_eV": 1.58, "polarisation_of_plasmon_and_onset": "in the direction in which the crystal conducts best", "lowest_plasmon_eV": 1.48, "interband_onset_eV": null, "width_of_clear_window_above_plasmon_eV": 0.5, "reflectance_percent": {"450 nm": 20, "550 nm": 21, "633 nm": 21, "650 nm": 21}, "permittivity_at_633_nm": {"ε1": 5.2, "ε2": 3.3}, "dip_in_reflectance": {"wavelength_nm": 510, "reflectance_percent": 17}, "interband_ε2": {"0.5 eV": 7.0, "0.75 eV": 4.2, "1 eV": 2.7, "1.25 eV": 1.8, "1.5 eV": 2.4, "2 eV": 3.2, "3 eV": 1.3, "5 eV": 6.4}, "colour_CIELAB": {"L*": 52, "a*": 4, "b*": 0, "C*": 4}, "sunlight_absorbed_by_an_opaque_piece_percent": 71, "daylight_through_a_10_nm_film_percent": 75, "width_of_hyperbolic_range_eV": 0.82, "absorption_of_a_small_sphere_in_water_um2_per_um3": {"400 to 700 nm": 5.2, "700 to 1350 nm": 11}, "mean_interband_ε2_from_800_to_2500_nm": 3.3}, "structure": {"cell": {"a": 10.33, "b": 3.063, "c": 9.148, "beta": 105.95}, "sites": [["Hf", "2a", 0, 0, 0], ["Hf", "2a", 0.1002, 0, 0.4252], ["Hf", "2a", 0.221, 0, 0.8384], ["Hf", "2a", 0.4163, 0, 0.6198], ["Hf", "2a", 0.8092, 0, 0.2166], ["O", "2a", 0.1573, 0, 0.2137], ["O", "2a", 0.7633, 0, 0.471], ["N", "2a", 0.0651, 0, 0.635], ["N", "2a", 0.3779, 0, 0.0693], ["N", "2a", 0.4484, 0, 0.3655], ["N", "2a", 0.6211, 0, 0.9348], ["N", "2a", 0.8515, 0, 0.7751]], "relaxed_in": "r²SCAN", "starting_structure": "a calculated one from the Materials Project"}, "ground_state": {"method": "r²SCAN", "program": "dft", "energy_above_hull_meV_per_atom": 79, "magnetic_order": "none"}, "notes_on_the_results": {"notes": ["The free electrons' plasma energy is 2.87 eV (4.2 along b, 2.1 at 26° from c and 1.6 at 42° from a). The plasmon is given for light polarised in the direction in which the crystal conducts best. With the transitions between bands, the lowest plasmon lies at 1.48 eV, where that polarisation's ε₁ rises through zero and ε₂, with the free electrons' part, is 1.1.", "Up to 8 eV, the mean ε₂ of the transitions between bands has local peaks of 7.1 at 0.4 eV and 3.6 at 1.8 eV. For light polarised in the direction in which the crystal conducts best, the ε₂ of the transitions between bands is already over 1 at 0.3 eV, the lowest energy that is looked at, so no onset is given. But it falls under 1 higher up. Counting only energies below 5 eV, it stays there longest from 1.02 eV, and that stretch ends at 1.99 eV. It stays under 1 from the plasmon up to 1.99 eV, which is a clear window of 0.50 eV.", "At 633 nm, by axis, ε is 4.1 + 1.2i along b, 4.8 + 5.3i at 37° from a and 6.5 + 3.5i at 21° from c. Depending on the polarisation, the reflectance runs from 13 to 33%, a contrast of 20 points.", "Between 0.5 and 5 eV, a small sphere of it in water absorbs with its most prominent peak at 1.26 eV, where its cross-section for each volume is 33 μm² per μm³ and ε is −3.4 + 1.5i for the polarisation that absorbs most. The sphere's plasmon needs ε₁ near −3.5 and a small ε₂.", "From 0.57 eV to 1.39 eV the crystal is hyperbolic: ε₁ is negative for one polarisation and positive for another, and in both larger in size than ε₂. The loss matters least at 1.20 eV, where ε is −4.7 + 1.7i along b and 9.3 + 3.4i nearly perpendicular to the bc plane. Its lower end is set by the positive ε₁, and just beyond it ε is 4.3 + 4.3i at 27° from a. Its upper end is set by the negative ε₁, and just beyond it ε is −1.1 + 1.2i along b.", "The remaining notes are on the crystal's structure and ground state.", "Another structure of this formula, one from the Materials Project in space group C2/m, lies 19 meV per atom below the crystal."]}, "run_times": {"this_property": ["r²SCAN single point with independent-particle optics (12 atoms, 540 k-points, 156 bands, k·p interpolation between the k-points): 83 s on 16 vCPUs (AMD EPYC)."]}}